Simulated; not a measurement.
{"formula": "ScCuZn", "space_group": "P-62m", "property": "electric field gradients and quadrupole couplings", "method": {"name": "r²SCAN", "program": "dft", "known_error": "In our tests on 74 crystals, 83 quadrupole couplings of various elements lay typically 10% from the measured ones, and within 25% four times in five, though small ones can be far off."}, "notes": ["The gradients are for atoms at rest. Vzz is the tensor's principal value of largest size. A coupling is the size of eQVzz/h, for the isotope's tabulated quadrupole moment Q (Stone, IAEA, INDC(NDS)-0833, 2021). A site's number counts its element's sites in the structure's order."], "caution": "Some of these results are doubtful; see the notes after them.", "values": {"sites": {"Sc": {"Vzz_1e21_V_per_m2": -0.97, "asymmetry": 0.66, "isotope": "45Sc", "quadrupole_coupling_size_MHz": 5.18, "highest_NQR_line_MHz": 1.06}, "Cu1": {"Vzz_1e21_V_per_m2": 0.04}, "Cu2": {"Vzz_1e21_V_per_m2": 3.31, "asymmetry": 0.0, "Vzz_axis": "along c", "isotope": "63Cu", "quadrupole_coupling_size_MHz": 17.6, "highest_NQR_line_MHz": 8.79}, "Zn": {"Vzz_1e21_V_per_m2": 1.04, "asymmetry": 0.6, "isotope": "67Zn", "quadrupole_coupling_size_MHz": 3.06, "highest_NQR_line_MHz": 0.864}}}, "structure": {"cell": {"a": 6.801, "c": 3.61}, "sites": [["Sc", "3f", 0.4106, 0, 0], ["Cu", "1a", 0, 0, 0], ["Cu", "2d", "1/3", "2/3", 0.5], ["Zn", "3g", 0.7492, 0, 0.5]], "relaxed_in": "r²SCAN", "starting_structure": "a calculated one from the Open Quantum Materials Database"}, "ground_state": {"method": "r²SCAN", "program": "dft", "energy_above_hull_meV_per_atom": 0, "magnetic_order": "none"}, "notes_on_the_results": {"notes": ["At Cu1, a coarser mesh of k-points changes the gradient by 109%.", "By Löwdin's projections, Cu1's d orbitals hold 9.77 electrons, and dxy + dx²−y² − (dxz + dyz)/2 − dz² is −0.01, with z along the axis of Vzz; Cu2's d orbitals hold 9.70 electrons, and dxy + dx²−y² − (dxz + dyz)/2 − dz² is +0.02, with z along the axis of Vzz. These counts move charge from anions to cations, so they compare only between sites with like neighbours, and to about 0.03 electron. A positive imbalance makes Vzz more positive, but uneven p orbitals, which aren't counted, often outweigh it.", "At Sc and Zn, a coarser mesh of k-points may change the gradient by up to a quarter, or by 0.04 × 10²¹ V/m² where it is small.", "At Cu1 the asymmetry comes out as 0.00, with Vzz along c, and 63Cu's coupling and highest NQR line as 0.19 and 0.095 MHz. Only Vzz is given as a value, and it shows only that the gradient is near zero, since in a metal so small a one may be mostly the k-mesh's noise.", "The remaining notes are on the crystal's structure and ground state.", "Learned potentials relaxed some other structures of this formula and put them higher, and DFT didn't calculate them, so one may still be lower."]}, "run_times": {"this_property": ["r²SCAN single point with electric field gradients (9 atoms, 3,312 k-points): 47 s on 16 vCPUs (Intel Xeon).", "r²SCAN single point with electric field gradients (9 atoms, 1,800 k-points): 86 s on 4 vCPUs (Intel Xeon).", "r²SCAN single point (9 atoms, 686 k-points): 52 s on 4 vCPUs (Intel Xeon).", "Together these used 22 vCPU-minutes."]}}